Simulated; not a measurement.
{"material": "amorphous SiO₂/largely crystalline HfO₂ with an oxide layer of 50% In and 50% Sc", "family": "dipole layers between amorphous silica and largely crystalline hafnia", "design": {"dopant": "In", "codopant": "Sc", "share": 50}, "added_cations_1e14_per_cm2": {"In": 3.63, "Sc": 3.63}, "method": "Learned potentials made this structure. NEP89 quenched the two films, and PET-MAD relaxed them, and then, with every mass set to 25 u, melted the middle of the stack at 5000 K, held it at 3200 K for 4.5 ps, cooled it to 1400 K in 9 ps and then to 100 K, and relaxed it. r²SCAN at 500 eV (PAW, Γ point, dipole correction) then relaxed it for up to 12 steps, towards 0.12 eV/Å. Atoms tagged 0 stayed where the potentials put them, and those tagged 2 moved as one body. The undoped stacks' and crystalline oxides' values were calculated beforehand in the DFT code, with the same PAW files. A threshold shift is the vacuum step of a blank, which is the same stack with a layer of HfO₂, less this stack's.", "check_against_measurements": "This method missed its check: for six elements, differences between mean shifts were 0.32 V off, where 0.25 was allowed and predicting no change gives 0.44. That supports a large change's direction, and not its size. The other quantities are unchecked. No measured shift was compared for In. Measured with Sc alone, in other stacks: −0.05 V for a whole film of its oxide, with fixed charge taken out (Adachi et al., ECS Transactions 11(4), 157, 2007).", "limits": "There is no silicon channel, gate metal or fixed charge, and the layer was put at the interface by hand. The potentials have no explicit long-range electrostatics. PET-MAD's energies favour large dipoles more than r²SCAN's do, so it probably exaggerates differences between layers. The slab's free faces can set its gap. The melt's height is fixed by an assumed volume for each oxide, which the added thickness mostly repeats.", "note": "This is one small glass. Its step scatters from glass to glass by 0.6 to 1.2 V, depending on the layer, so only the mean of many is a prediction. A state's shares are as the DFT code divides it among the atoms, and another division would give other shares.", "zero_of_the_shifts": "The blank only adds HfO₂ to HfO₂, which should shift nothing, yet its vacuum step lies 0.26 ± 0.05 V from that of the stack with no layer, for an unknown cause. So the zero of these shifts is unsure by about that much, and those from the blank were mostly more negative than the measured ones. This layer's mean shift is negative from the blank and positive from the stack with no layer, so the calculation doesn't show which way it moves a threshold.", "threshold_shift_of_all_cells_V": {"mean": -0.08, "standard_error": 0.066, "cells": 127, "mean_from_the_stack_with_no_layer": 0.192}, "r2SCAN": {"vacuum_step_hafnia_less_silica_eV": -1.133, "slab_gap_eV": 3.582, "highest_filled_state_shares": {"O": 0.96, "Si": 0.0, "Hf": 0.04, "Sc": 0.0, "In": 0.0}, "lowest_empty_state_shares": {"O": 0.53, "Si": 0.03, "Hf": 0.1, "Sc": 0.06, "In": 0.28}, "threshold_shift_V": -0.416, "largest_force_left_eV_per_angstrom": 0.107, "dopants": {"In": {"effective_coordination_number": 4.94, "oxygen_bond_angstrom": 2.15, "share_of_its_oxygens_on_Si": 0.42, "share_of_its_oxygens_on_Hf": 0.58}, "Sc": {"effective_coordination_number": 4.13, "oxygen_bond_angstrom": 2.033, "share_of_its_oxygens_on_Si": 0.5, "share_of_its_oxygens_on_Hf": 0.56}}, "Si_O_Si_bridges": 41, "oxygens_on_one_Si": 14, "O_O_bonds": 0}, "structure_from_the_learned_potentials": {"cell_angstrom": [10.5, 10.5, 29.0], "elements": "O O Si O O O O O O O Si O O O Si Si O O Si Si O O Si Si O O Si O Si Si O Si Si Si Si Si O Si Si O Si O Si O O O O O Si O O O O O O Si O O O O O O O Si O O Si O O O O O Hf O O Hf O O O O O Hf Hf Hf O Hf O O O O Hf O O O Hf O O Hf Hf O O O O O O O Hf O O O Hf Hf Hf O O O O O O O O Hf O O O Hf Hf Hf O Hf O Hf O O Hf O O O O Hf Hf Hf O O O O O Sc O In O O O O Sc O O In O O In Sc In Sc", "tags": "01011101001011010000100101111100011100000000010100001111011111011111100021121221221111222221221111221121121221112112212122112112122221121122122111111111111111111111", "positions_angstrom": [[8.918, 8.432, 8.464], [3.193, 0.505, 12.352], [9.775, 1.052, 7.23], [7.422, 9.884, 10.217], [1.042, 7.058, 13.989], [5.36, 0.919, 11.142], [4.837, 8.443, 8.062], [1.076, 8.14, 16.264], [6.283, 1.078, 8.678], [0.777, 1.049, 6.643], [7.639, 7.11, 12.368], [5.702, 6.305, 5.633], [0.823, 0.374, 11.085], [4.917, 6.44, 10.051], [7.134, 6.383, 6.506], [0.515, 9.414, 11.72], [3.78, 4.45, 5.378], [2.109, 9.531, 5.518], [1.842, 8.138, 6.359], [5.511, 2.351, 8.032], [8.868, 7.872, 18.668], [2.535, 3.349, 7.332], [4.111, 5.93, 6.029], [8.048, 3.698, 10.542], [6.579, 3.515, 7.809], [3.523, 8.412, 18.246], [0.556, 1.489, 9.942], [3.316, 6.575, 12.817], [1.894, 6.985, 15.439], [8.466, 8.651, 10.006], [4.159, 5.885, 7.653], [8.142, 3.76, 7.531], [2.794, 3.078, 8.901], [7.926, 5.57, 14.808], [1.405, 3.96, 11.23], [1.781, 6.76, 12.487], [8.94, 2.442, 6.931], [2.239, 0.499, 6.216], [9.228, 8.556, 6.873], [8.087, 7.658, 6.104], [5.133, 6.892, 8.496], [8.111, 5.044, 6.506], [3.501, 2.99, 6.068], [4.367, 2.756, 9.101], [4.866, 2.257, 6.558], [0.238, 2.942, 10.614], [2.849, 6.98, 5.71], [6.812, 4.737, 10.646], [3.508, 9.333, 8.391], [3.264, 0.193, 7.497], [6.653, 6.576, 8.048], [2.259, 8.384, 7.928], [7.896, 7.316, 10.771], [1.051, 5.455, 11.806], [8.362, 5.927, 13.268], [4.204, 10.221, 11.364], [0.204, 7.961, 6.416], [2.342, 4.246, 9.91], [7.625, 2.097, 10.576], [8.06, 8.415, 13.213], [4.974, 9.004, 11.994], [8.459, 4.056, 15.222], [8.663, 4.085, 9.042], [6.716, 0.834, 10.202], [3.548, 9.795, 9.93], [9.758, 8.955, 10.88], [5.501, 5.467, 11.248], [1.987, 1.722, 9.25], [8.819, 3.743, 11.955], [9.102, 10.183, 6.621], [2.8, 1.732, 5.285], [9.939, 0.973, 8.85], [10.356, 8.022, 23.288], [6.559, 2.945, 18.757], [1.646, 2.886, 16.447], [6.855, 2.774, 23.291], [1.29, 8.076, 19.206], [1.608, 4.067, 23.662], [3.355, 1.299, 21.901], [8.564, 9.451, 15.801], [10.354, 9.273, 21.705], [3.356, 2.773, 23.288], [7.78, 7.98, 17.116], [10.267, 6.682, 19.462], [3.576, 2.077, 14.452], [6.804, 4.812, 19.557], [8.606, 1.628, 23.715], [3.355, 6.55, 21.903], [6.857, 6.549, 21.902], [8.604, 9.317, 23.663], [8.606, 5.437, 22.19], [4.755, 3.728, 16.4], [10.356, 6.551, 21.899], [1.604, 1.626, 23.713], [1.746, 9.451, 17.678], [5.584, 9.415, 15.03], [2.313, 0.138, 15.846], [10.367, 1.357, 19.574], [3.356, 8.023, 23.29], [5.105, 1.627, 23.714], [1.668, 0.622, 20.095], [3.315, 5.707, 18.051], [10.355, 1.3, 21.902], [5.634, 1.364, 16.692], [0.308, 9.706, 13.317], [5.106, 6.877, 23.715], [6.747, 3.437, 16.578], [6.855, 9.272, 21.706], [10.355, 4.024, 21.708], [7.081, 5.115, 17.629], [7.003, 0.301, 15.512], [6.861, 0.958, 18.78], [6.857, 8.022, 23.29], [3.138, 3.011, 18.538], [8.621, 6.808, 15.637], [5.101, 4.068, 23.663], [8.602, 4.069, 23.665], [1.95, 5.48, 15.954], [6.856, 1.3, 21.903], [5.245, 0.676, 19.971], [8.608, 6.876, 23.715], [5.105, 0.186, 22.19], [6.713, 9.758, 17.646], [1.642, 5.626, 20.044], [3.355, 4.023, 21.705], [3.478, 1.977, 16.449], [3.433, 1.495, 19.659], [1.604, 0.187, 22.187], [5.108, 5.78, 20.045], [5.105, 5.437, 22.19], [5.105, 9.317, 23.663], [8.604, 0.188, 22.19], [6.855, 4.022, 21.707], [0.177, 0.259, 17.903], [3.191, 6.896, 19.579], [1.604, 9.317, 23.661], [8.503, 0.702, 19.905], [8.594, 5.485, 20.096], [3.356, 9.271, 21.705], [10.356, 2.773, 23.291], [1.651, 4.466, 17.769], [1.605, 5.437, 22.19], [1.604, 6.877, 23.715], [3.374, 0.415, 17.973], [7.258, 1.673, 14.168], [0.054, 5.613, 17.912], [5.837, 7.43, 17.081], [8.823, 2.762, 13.618], [8.12, 1.721, 16.912], [10.263, 1.923, 16.539], [0.054, 2.951, 18.535], [6.058, 6.584, 12.428], [2.108, 3.049, 12.358], [1.544, 8.15, 11.64], [4.817, 9.157, 16.94], [3.532, 7.464, 15.425], [10.383, 1.781, 14.461], [4.68, 7.929, 13.627], [6.342, 5.352, 15.086], [4.668, 4.295, 11.938], [1.752, 0.882, 13.928], [9.624, 8.396, 14.452], [4.655, 5.812, 16.412], [4.005, 2.561, 12.574]]}, "structure_after_r2SCAN": {"cell_angstrom": [10.5, 10.5, 29.0], "elements": "O O Si O O O O O O O Si O O O Si Si O O Si Si O O Si Si O O Si O Si Si O Si Si Si Si Si O Si Si O Si O Si O O O O O Si O O O O O O Si O O O O O O O Si O O Si O O O O O Hf O O Hf O O O O O Hf Hf Hf O Hf O O O O Hf O O O Hf O O Hf Hf O O O O O O O Hf O O O Hf Hf Hf O O O O O O O O Hf O O O Hf Hf Hf O Hf O Hf O O Hf O O O O Hf Hf Hf O O O O O Sc O In O O O O Sc O O In O O In Sc In Sc", "tags": "01011101001011010000100101111100011100000000010100001111011111011111100021121221221111222221221111221121121221112112212122112112122221121122122111111111111111111111", "positions_angstrom": [[8.918, 8.432, 8.464], [3.163, 0.533, 12.28], [9.775, 1.052, 7.23], [7.428, 9.922, 10.222], [1.007, 7.122, 13.842], [5.352, 0.962, 11.119], [4.837, 8.443, 8.062], [0.996, 8.208, 16.104], [6.283, 1.078, 8.678], [0.777, 1.049, 6.643], [7.617, 7.177, 12.308], [5.702, 6.305, 5.633], [0.757, 0.463, 11.109], [4.888, 6.472, 10.042], [7.134, 6.383, 6.506], [0.508, 9.466, 11.679], [3.78, 4.45, 5.378], [2.109, 9.531, 5.518], [1.842, 8.138, 6.359], [5.511, 2.351, 8.032], [8.815, 7.999, 18.54], [2.535, 3.349, 7.332], [4.111, 5.93, 6.029], [8.021, 3.739, 10.522], [6.579, 3.515, 7.809], [3.459, 8.518, 18.092], [0.538, 1.54, 9.925], [3.305, 6.63, 12.698], [1.833, 7.05, 15.297], [8.46, 8.686, 9.989], [4.159, 5.885, 7.653], [8.142, 3.76, 7.531], [2.794, 3.078, 8.901], [7.89, 5.666, 14.722], [1.374, 4.018, 11.173], [1.774, 6.827, 12.367], [8.94, 2.442, 6.931], [2.239, 0.499, 6.216], [9.228, 8.556, 6.873], [8.087, 7.658, 6.104], [5.133, 6.892, 8.496], [8.111, 5.044, 6.506], [3.501, 2.99, 6.068], [4.367, 2.756, 9.101], [4.866, 2.257, 6.558], [0.213, 3.014, 10.53], [2.849, 6.98, 5.71], [6.764, 4.747, 10.596], [3.508, 9.333, 8.391], [3.264, 0.193, 7.497], [6.653, 6.576, 8.048], [2.259, 8.384, 7.928], [7.886, 7.341, 10.714], [1.029, 5.53, 11.692], [8.383, 6.024, 13.2], [4.203, 10.256, 11.329], [0.204, 7.961, 6.416], [2.357, 4.269, 9.882], [7.629, 2.127, 10.607], [8.018, 8.496, 13.135], [5.005, 9.061, 11.953], [8.385, 4.136, 15.118], [8.663, 4.085, 9.042], [6.721, 0.868, 10.205], [3.537, 9.813, 9.914], [9.754, 8.979, 10.859], [5.478, 5.499, 11.226], [1.99, 1.727, 9.264], [8.831, 3.868, 11.899], [9.102, 10.183, 6.621], [2.8, 1.732, 5.285], [9.939, 0.973, 8.85], [10.299, 8.106, 23.08], [6.513, 3.042, 18.584], [1.589, 2.954, 16.288], [6.799, 2.858, 23.082], [1.231, 8.16, 19.023], [1.552, 4.151, 23.454], [3.299, 1.383, 21.693], [8.518, 9.534, 15.677], [10.297, 9.357, 21.496], [3.299, 2.857, 23.08], [7.719, 8.094, 17.0], [10.206, 6.775, 19.283], [3.546, 2.132, 14.331], [6.74, 4.914, 19.366], [8.549, 1.712, 23.507], [3.299, 6.634, 21.695], [6.8, 6.633, 21.694], [8.547, 9.401, 23.454], [8.549, 5.521, 21.982], [4.702, 3.822, 16.228], [10.3, 6.635, 21.691], [1.548, 1.71, 23.505], [1.685, 9.545, 17.498], [5.54, 9.492, 14.917], [2.278, 0.193, 15.699], [10.314, 1.458, 19.392], [3.299, 8.107, 23.082], [5.049, 1.711, 23.506], [1.614, 0.72, 19.898], [3.239, 5.82, 17.854], [10.298, 1.384, 21.694], [5.581, 1.454, 16.55], [0.301, 9.738, 13.274], [5.05, 6.961, 23.506], [6.674, 3.496, 16.432], [6.798, 9.356, 21.498], [10.298, 4.108, 21.5], [6.984, 5.217, 17.446], [6.958, 0.376, 15.376], [6.816, 1.056, 18.627], [6.8, 8.106, 23.081], [3.096, 3.117, 18.364], [8.582, 6.886, 15.568], [5.045, 4.152, 23.455], [8.546, 4.153, 23.456], [1.839, 5.536, 15.781], [6.799, 1.384, 21.694], [5.186, 0.772, 19.788], [8.551, 6.96, 23.507], [5.049, 0.27, 21.981], [6.665, 9.874, 17.497], [1.581, 5.702, 19.845], [3.299, 4.107, 21.496], [3.43, 2.068, 16.308], [3.376, 1.6, 19.482], [1.548, 0.271, 21.979], [5.038, 5.873, 19.845], [5.049, 5.521, 21.982], [5.048, 9.401, 23.455], [8.548, 0.272, 21.981], [6.799, 4.106, 21.498], [0.125, 0.357, 17.728], [3.125, 6.992, 19.391], [1.547, 9.401, 23.452], [8.458, 0.799, 19.73], [8.533, 5.576, 19.894], [3.299, 9.355, 21.497], [10.299, 2.857, 23.082], [1.575, 4.572, 17.59], [1.548, 5.521, 21.982], [1.548, 6.961, 23.506], [3.333, 0.513, 17.813], [7.165, 1.78, 14.053], [-0.027, 5.711, 17.73], [5.776, 7.554, 16.98], [8.756, 2.827, 13.516], [8.065, 1.791, 16.77], [10.192, 2.022, 16.39], [-0.016, 3.057, 18.362], [6.052, 6.625, 12.371], [2.043, 3.091, 12.308], [1.56, 8.232, 11.539], [4.758, 9.284, 16.819], [3.459, 7.526, 15.307], [10.305, 1.843, 14.322], [4.664, 7.959, 13.553], [6.293, 5.507, 14.918], [4.646, 4.337, 11.926], [1.69, 0.971, 13.806], [9.597, 8.444, 14.377], [4.652, 5.914, 16.294], [3.961, 2.592, 12.473]]}, "run_times": ["melt and quench of 2 cells with the learned potential PET-MAD, 64 runs (164 atoms): 2,557 to 7,213 s each on 4 vCPUs (AMD EPYC, Intel Xeon).", "r²SCAN relaxation, 128 runs (164 atoms): 101 to 719 s each on 16 vCPUs (AMD EPYC, Intel Xeon).", "HSE06 single point, 4 runs (164 atoms): 594 to 761 s each on 16 vCPUs (AMD EPYC, Intel Xeon)."]}